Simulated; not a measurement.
{"formula": "La3Ga", "space_group": "P2_1/m", "property": "relaxed structure and formation energy", "method": {"name": "r²SCAN", "program": "dft", "known_error": "On alloys and other crystals with few anions or none in our tests, it missed measured formation enthalpies by 0.05 eV per atom and volumes by 1.5% on average. Its competing phases and elements may have used any of our builds. Put on one zero, their energies agreed within 0.13 meV per atom in nine of ten, but about one magnetic run in fifty ended in another state."}, "notes": ["The hull is built from a list of measured and predicted phases of these elements, in the same method. Most of those were relaxed by a learned potential and then loosely by DFT, which in a few left the potential's cell as it was.", "The states at the Fermi level are averaged over about 0.1 eV.", "A label such as La1 counts that element's sites, in the structure's order.", "The formation energy is relative to double hcp La and α-Ga."], "structure": {"cell": {"a": 6.805, "b": 5.056, "c": 7.179, "beta": 95.76}, "sites": [["La", "2e", 0.099, 0.25, 0.2922], ["La", "2e", 0.6186, 0.25, 0.4157], ["La", "2e", 0.6971, 0.25, 0.9558], ["Ga", "2e", 0.1852, 0.25, 0.78]], "relaxed_in": "r²SCAN", "before_relaxation": {"source": "a calculated one from the Alexandria database", "space_group": "P2_1/m", "cell": {"a": 7.027, "b": 5.012, "c": 7.134, "beta": 97.13}, "sites": [["La", "2e", 0.0835, 0.25, 0.3033], ["La", "2e", 0.6149, 0.25, 0.3935], ["La", "2e", 0.6906, 0.25, 0.9271], ["Ga", "2e", 0.1871, 0.25, 0.8059]]}}, "values": {"formation_energy_eV_per_atom": -0.325, "energy_above_hull_meV_per_atom": 55, "cohesive_energy_eV_per_atom": 3.98, "band_gap_eV": 0.0, "states_at_fermi_level_per_eV_per_atom": 0.93, "unenhanced_sommerfeld_coefficient_mJ_per_K2_per_mol_of_atoms": 2.19, "density_g_per_cm3": 6.57, "volume_Å3_per_atom": 30.72, "magnetic_order": "none", "dimensions_of_bonding": 3, "is_polar": false, "nearest_neighbours_Å": {"La–Ga": 3.19}, "neighbours": {"La1": "4 Ga (2 at 3.19, 1 at 3.49 and 1 at 3.78 Å) and 7 La at 3.46 to 3.70 Å", "La2": "2 Ga at 3.24 Å and 10 La at 3.29 to 4.12 Å", "La3": "4 Ga (2 at 3.21, 1 at 3.58 and 1 at 3.67 Å) and 9 La at 3.40 to 4.12 Å", "Ga": "10 La at 3.19 to 3.78 Å"}, "lowest_mixture_of_other_formulas": [{"formula": "La9Ga4", "space_group": "I4/m", "share_of_atoms": 0.812, "formation_energy_eV_per_atom": -0.458, "structure_is_by_analogy": true}, {"formula": "La", "share_of_atoms": 0.188}], "energy_above_that_mixture_meV_per_atom": 47}, "measured": ["Measured on La3Ga (Cu3Au type, Pm-3m): band gap 0 eV (a metal, no gap).", "Measured on GaLa3 (phase not stated): band gap 0 eV (a metal, no gap)."], "notes_on_the_results": {"notes": ["DFT reaches this structure both by itself and after a learned potential has taken the relaxation's first steps. No distortion of lower symmetry was looked for, except any that an order of spins or orbitals brings, so the crystal may be unstable against one.", "The crystal lies 55 meV per atom above another structure of this formula, one from our own calculations in space group P2_1/c. That structure has a formation energy of −0.380 eV per atom and 31.0 Å³ per atom, and is listed with 16 atoms in its primitive cell. On its own mesh of k-points, that structure's gap is zero in r²SCAN.", "No lower state came from starting with parallel or opposed spins."]}, "run_times": {"relaxation_and_ground_state": ["The learned potential PET-MAD, first guess at the structure, which DFT may not use (8 atoms): 10 s on 4 vCPUs (AMD EPYC).", "r²SCAN single point, 17 runs (8 atoms): from 19 s (160 k-points, light settings) to 1.7 min (144 k-points, spin-polarised, light settings) on 4 vCPUs (Intel Xeon), summing to 16 min.", "r²SCAN single point, 3 runs: from 29 s (8 atoms, 360 k-points) to 34 s (16 atoms, 80 k-points, spin-polarised, light settings) on 16 vCPUs (Intel Xeon), summing to 94 s.", "r²SCAN relaxation, 2 runs (8 atoms): 36 s (160 k-points, 9 steps) and 41 s (144 k-points, 14 steps) on 16 vCPUs (Intel Xeon).", "r²SCAN relaxation (8 atoms, 60 k-points, 6 steps): 30 s on 4 vCPUs (Intel Xeon).", "r²SCAN single point with band energies (8 atoms, 200 k-points, bands at 266 k-points): 27 s on 16 vCPUs (Intel Xeon).", "Together these used 2.0 vCPU-hours."]}}